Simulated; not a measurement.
{"formula": "K4AgNp3O12", "space_group": "Im-3m", "property": "effective masses", "method": {"name": "r²SCAN without spin–orbit coupling or phonons, as the bare bands' conductivity masses, averaged over each edge's carriers at 300 K", "program": "The DFT code and BoltzTraP2 26.3.1"}, "notes": ["The distance to the next band is the least at one k-point, among the states within 0.1 eV of the edge.", "The masses are averaged over magnetic domains.", "The moments are held in their order, which a real crystal may have lost at 300 K. Another order, even of nearly the same energy, can halve or double a heavy mass.", "Values are capped at 50 mₑ. A heavier mass is only rough, and the interpolation's noise can make it far too light.", "The calculated cell is nearly 4 copies of a smaller one. That folds the bands, so the next band can be the same one, brought from another wavevector.", "In reality an actinide's 5f bands are much changed by spin–orbit coupling and by correlation, which are left out, so the figures for any edge that is made of them are only a rough guide.", "The remaining notes are on the crystal's structure and ground state.", "A partly filled 5f shell has several states in r²SCAN, and a calculation can end in one that is up to 0.1 eV per atom above the lowest, with another gap and another ranking of the magnetic orders.", "The ground state's moments on neptunium are the spins alone, without the orbital moments that spin–orbit coupling brings. The real moments on neptunium, and their order, may be quite different, or they may vanish.", "r²SCAN puts the filled 5f levels of neptunium too high and the empty ones too low, so the real gap may be much wider than r²SCAN's, as it was by 1.5 to 2 eV in our tests of three dioxides.", "The ground state's two gaps alone don't show whether spin–orbit coupling has inverted the bands.", "With spin–orbit coupling a gap in r²SCAN is usually too narrow, unless the bands are inverted, so it needn't be nearer the real one than the gap without.", "r²SCAN can choose the wrong magnetic order, or give one to a crystal that really has none."], "caution": "Some of these results are doubtful; see the notes after them.", "structure": {"cell": {"a": 8.574}, "sites": [["K", "8c", 0.25, 0.25, 0.25], ["Ag", "2a", 0, 0, 0], ["Np", "6b", 0, 0.5, 0.5], ["O", "12d", 0.25, 0, 0.5], ["O", "12e", 0.2814, 0, 0]], "relaxed_in": "r²SCAN", "starting_structure": "a calculated one from the Alexandria database"}, "values": {"electron_mass_mₑ": "over 50", "electron_density_of_states_mass_mₑ": 29, "effective_density_of_conduction_states_at_300_K_per_cm3": 3.8e+21, "distance_to_the_next_conduction_band_of_its_spin_eV": 0.46, "hole_mass_mₑ": 27, "hole_density_of_states_mass_mₑ": 33, "effective_density_of_valence_states_at_300_K_per_cm3": 4.8e+21, "distance_to_the_next_valence_band_of_its_spin_eV": 0.0}, "ground_state": {"method": "r²SCAN", "program": "dft", "energy_above_hull_meV_per_atom": 5, "magnetic_order": "antiferromagnetic"}, "notes_on_the_results": {"notes": ["Electrons: 490 mₑ in all directions. Their density-of-states mass, with all bands and valleys, is 28.6 mₑ. At the edge's own wavevector, the next band of its spin lies 0.62 eV higher. Among the states within 0.1 eV of the edge, that vertical distance falls to about 0.46 eV.", "The gap of these bands, 0.53 eV, is well under HSE06's, 2.35, so their edges may be other states than the real ones, or have other shapes.", "The remaining notes are on the crystal's structure and ground state.", "A distortion to a lower symmetry shifts atoms by up to 0.06 Å, which is averaged out in the structure that is given."], "on_the_method": {"known_error": "We have no test on magnets or on bands as narrow as its electrons' and holes', whose masses depend strongly on the functional, and whose real carriers often hop as small polarons."}}, "run_times": {"this_property": ["r²SCAN single point with band energies, 5 runs (20 atoms, 5×5×5 k-mesh, spin-polarised): from 43 s (bands at 38 k-points) to 2.3 min (bands at 320 k-points) on 16 vCPUs, summing to 8.2 min.", "BoltzTraP2, band interpolation and Boltzmann transport (20 atoms, 10 bands, 506 irreducible k-points): 8 s on 4 vCPUs (AMD EPYC).", "Together these used 2.2 vCPU-hours."]}}